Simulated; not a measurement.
{"formula": "Hf2ON2", "space_group": "P1", "property": "point defect", "of": {"defect": "F on O's site", "site": ["O", "1a", 0.5198, 0.995, 0.7045]}, "method": {"name": "r²SCAN supercell at one k-point, searched from several starting structures in PBEsol, corrected for its size, and set against HSE06's band edges", "program": "VASP 6.6.1, with our DFT code for the band edges and the permittivity, and pydefect 0.10.1 for the correction"}, "notes": ["The remaining notes are on the crystal's structure and ground state.", "The gap in r²SCAN is typically 20 to 30% too narrow, by our tests."], "caution": "Some of these results are doubtful; see the notes after them.", "values": {"host_band_gap_eV": 3.17, "stable_charges": [1, 0], "transition_levels": [{"charges": "+1/0", "above_valence_band_eV": 3.15, "below_conduction_band_eV": 0.02, "kind": "shallow donor"}], "formation_energy_with_fermi_level_at_valence_band_top_eV": {"+1": -1.51, "0": 1.64}, "formation_energy_with_fermi_level_in_mid_gap_eV": 0.07, "growth_for_these_energies": {"favours_the_defect": "most", "chemical_potentials_from_elements_at_0_K_eV": {"F": -4.68, "O": -4.6}, "in_equilibrium_with": ["solid Hf₃O₃N₂ from our own calculations", "solid Hf₇N₈ from OQMD", "solid Hf₄ON₃F₅ (structure by analogy)"]}}, "structure": {"cell": {"a": 8.689, "b": 8.705, "c": 8.704, "alpha": 109.6, "beta": 109.45, "gamma": 109.24}, "sites": [["Hf", "1a", 0, 0, 0], ["Hf", "1a", 0.0036, 0.509, 0.5024], ["Hf", "1a", 0.0485, 0.2622, 0.7332], ["Hf", "1a", 0.2193, 0.4714, 0.1884], ["Hf", "1a", 0.2426, 0.21, 0.4716], ["Hf", "1a", 0.2614, 0.7278, 0.9696], ["Hf", "1a", 0.2842, 0.9717, 0.7633], ["Hf", "1a", 0.4716, 0.1842, 0.2251], ["Hf", "1a", 0.4976, 0.427, 0.9391], ["Hf", "1a", 0.5028, 0.9376, 0.4332], ["Hf", "1a", 0.5329, 0.755, 0.7152], ["Hf", "1a", 0.7135, 0.4679, 0.6879], ["Hf", "1a", 0.7543, 0.712, 0.4826], ["Hf", "1a", 0.7638, 0.2411, 0.983], ["Hf", "1a", 0.7929, 0.9817, 0.2628], ["Hf", "1a", 0.966, 0.6921, 0.2267], ["O", "1a", 0.2181, 0.737, 0.2147], ["O", "1a", 0.2675, 0.2728, 0.2509], ["O", "1a", 0.4764, 0.4942, 0.7071], ["O", "1a", 0.5198, 0.995, 0.7045], ["O", "1a", 0.7063, 0.6915, 0.2039], ["O", "1a", 0.7351, 0.9845, 0.0087], ["O", "1a", 0.7841, 0.9939, 0.5165], ["O", "1a", 0.9798, 0.4867, 0.7519], ["N", "1a", 0.0088, 0.2545, 0.4631], ["N", "1a", 0.023, 0.7732, 0.5079], ["N", "1a", 0.0232, 0.9498, 0.2317], ["N", "1a", 0.2067, 0.9504, 0.9643], ["N", "1a", 0.2442, 0.1803, 0.7019], ["N", "1a", 0.2885, 0.71, 0.7361], ["N", "1a", 0.2988, 0.4987, 0.9874], ["N", "1a", 0.4777, 0.6789, 0.4401], ["N", "1a", 0.4879, 0.1847, 0.4888], ["N", "1a", 0.5248, 0.9567, 0.2013], ["N", "1a", 0.5279, 0.2348, 0.0209], ["N", "1a", 0.7202, 0.4496, 0.4306], ["N", "1a", 0.7634, 0.4649, 0.9413], ["N", "1a", 0.7921, 0.7531, 0.7483], ["N", "1a", 0.9758, 0.2032, 0.9232], ["N", "1a", 0.9959, 0.4529, 0.2464]], "relaxed_in": "r²SCAN", "starting_structure": "a calculated one from the Materials Project"}, "ground_state": {"method": "r²SCAN", "program": "our DFT code", "energy_above_hull_meV_per_atom": 0, "magnetic_order": "none"}, "notes_on_the_results": {"notes": ["Charges from +1 to −1 were calculated, in a supercell of 80 atoms whose images lie 10.0 Å apart. There, at one mean-value k-point, away from Γ, VASP relaxed 13 defect structures with PBEsol, and then, with r²SCAN, the best at each charge that the defect held. A relaxation stops, often at its first step in the second functional, once it is predicted to gain under 4 meV more in the first or 8 meV in the second, and that gain is counted. One that runs out of steps may have up to 50 meV left. The size correction (after Kumagai and Oba) uses a static permittivity of 23 to 25 by axis. Of three sites it is on the one that is lowest at a charge of +1, by 0.02 and 0.15 eV in PBEsol. Its other charges were started only there, and on another site its levels may differ. Of the eight sites that O has, only three were calculated.", "Aligned by the mean electrostatic potential, HSE06's valence-band top lies 0.46 eV below r²SCAN's, and its conduction-band bottom 0.25 eV above r²SCAN's, whose gap is 2.45 eV with the supercell's settings. These values leave out spin–orbit coupling, which hardly changes the ground state's gap. Unless it is said below, a deep level stays put while those edges move, so its depth changes by that edge's shift.", "The level (+1/0) is shallow: no deeper state of its electron was found by a search that began in PBEsol, and a hydrogen-like model with a calculated band mass of 0.65 free-electron masses binds it by roughly 0.015 eV.", "At a charge of +1, it has 4 Hf at 2.28 to 2.40 Å, 2 N at 2.69 to 2.76 Å and 1 O at 2.72 Å, where O had 4 Hf at 2.16 to 2.25 Å, 1 O at 2.74 Å and 2 N at 2.74 to 2.80 Å.", "At a charge of −1 the extra electrons spread widely from each of the search's usual starting structures that settled in PBEsol, whose conduction band lies too low. So four distorted starting structures were relaxed again at a k-point where that band lies 0.54 eV higher. The lowest structure that kept those electrons localised was relaxed in r²SCAN at the usual k-point, and kept them there too.", "With the Fermi level at the valence-band top, the formation energy is 4.95 eV at a charge of −1. By these runs that charge is never stable, and in a larger cell the defect may not keep it.", "F₂, N₂ and O₂ are taken as no richer than at 1000 K and 1 bar, and all else is at 0 K. With the Fermi level less than 1.51 eV above the valence-band top its energy is below zero, so it would form until it had pushed the Fermi level back.", "Only the nearest neighbours are listed, so longer bonds may be left out. HSE06 often makes so wide a gap too narrow, by a few tenths of an eV or, in the widest, by over 2 eV, so levels may lie further from one edge or both than is given, and one just inside the true gap may be missed. The edges' error also passes into the formation energies of charged states, and of those with a shallow or localised carrier.", "Another form of this crystal is 2 meV per atom lower, so this one may be unstable to a distortion that this supercell can't hold."], "on_the_method": {"known_error": "Twenty donors' levels were 0.15 eV from measured ones on average, but the seven deeper than 0.1 eV were 0.4 off and the worst 1.4; formation energies were 0.5 eV off for Schottky and Frenkel pairs, nearly all in halides, and a like calculation of neutral oxygen vacancies was 0.8 eV off."}}, "run_times": {"this_property": ["Our DFT code, r²SCAN single point (40 atoms, 3×3×3 k-mesh): 23 s on 16 vCPUs (AMD EPYC).", "Our DFT code, HSE06 single point with band energies (40 atoms, 3×3×3 k-mesh, bands at 1 k-point): 13 min on 32 vCPUs (Intel Xeon).", "Our DFT code, r²SCAN single point with band energies (40 atoms, 48 k-points, bands at 4 k-points): 51 s on 16 vCPUs (AMD EPYC).", "Our DFT code, r²SCAN DFPT Γ-point phonons, permittivity and Born charges with their ground state (40 atoms, 3×3×3 k-mesh, further k-points of its own for the field's response): 11 min on 16 vCPUs (AMD EPYC).", "pydefect, finite-size charge corrections, 13 runs: 2 to 3 s each on 4 vCPUs, summing to 29 s.", "Its runs, timed or not, include those on the perfect crystal, and any on an element, but not those behind its hull of competing phases."]}}